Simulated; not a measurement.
{"formula": "La4AuAsSe2", "space_group": "P2/m", "property": "orbital make-up of the electronic states", "method": {"name": "r²SCAN+rVV10, with Löwdin's projections of the states", "program": "our DFT code", "known_error": "In our tests on 61 crystals, our DFT code and VASP agreed within 0.05 eV on a centre and 1 point on a share nine times in ten, but another choice of orbitals often changes a share by 10 to 60% of itself, and typically moves a centre by 0.1 eV, or by 0.3 for an early metal's d and 0.7 for a metal's p."}, "notes": ["Our DFT code projects the states on free atoms' orbitals, made orthogonal by Löwdin's method, and our own script averages over energy, so counts and shares are approximate.", "A shell's centre is the mean energy of the middle 80% of its filled states, over all its element's atoms, and its marks are the means around their 10% and 90% points. Its count includes its share of the bonds, so a formally empty shell has one too.", "Energies are from the Fermi level, and states are counted down to −12 eV, or −17 for La 5d, As 4s, As 4p and Se 4p. A shell may have gaps between its marks, so its centre is a mean and needn't be a level. Weight in a distant band can pull a mark far out, and the centre too.", "Densities of states are of both spins, and are converged to about 5%, except beside narrow peaks and in dips. Those at the Fermi level are averaged over about 0.1 eV, so beside a steep edge they take in its tail.", "The rest of the states lies in shells that aren't named, such as most elements' outer s, or in no orbital, as between the atoms. Most metals' empty p shells aren't projected on, so their neighbours' counts and shares take in part of that weight.", "The d shell of La is wide enough to take in part of the neighbours' states, so its weight in the filled states and at the Fermi level can be too high.", "The f shell of La is empty in the free atom, so its count is mixed in from other states, and its weight in the filled states and at the Fermi level depends much on the projection.", "These states are calculated without spin–orbit coupling, which would split Au 5d and Se 4p."], "structure": {"cell": {"a": 7.555, "b": 4.292, "c": 7.56, "beta": 109.06}, "sites": [["La", "2m", 0.2467, 0, 0.7432], ["La", "2n", 0.2478, 0.5, 0.2518], ["Au", "1a", 0, 0, 0], ["As", "1f", 0, 0.5, 0.5], ["Se", "1e", 0.5, 0.5, 0], ["Se", "1g", 0.5, 0, 0.5]], "relaxed_in": "r²SCAN+rVV10", "starting_structure": "a calculated one from the Alexandria database"}, "values": {"filled_shells": {"La 5d": {"electrons_per_atom": 2.1, "centre_eV": -2.6, "lower_mark_eV": null, "upper_mark_eV": -0.2}, "La 4f": {"electrons_per_atom": 0.2, "centre_eV": -2.53, "lower_mark_eV": -4.8, "upper_mark_eV": -0.2}, "Au 5d": {"electrons_per_atom": 9.5, "centre_eV": -5.19, "lower_mark_eV": -5.4, "upper_mark_eV": -4.8}, "As 4s": {"electrons_per_atom": 1.5, "centre_eV": -10.4, "lower_mark_eV": -10.5, "upper_mark_eV": -10.3}, "As 4p": {"electrons_per_atom": 3.8, "centre_eV": -2.4, "lower_mark_eV": -3.2, "upper_mark_eV": -2.1}, "Se 4p": {"electrons_per_atom": 4.5, "centre_eV": -4.07, "lower_mark_eV": -4.8, "upper_mark_eV": -3.3}}, "states_at_the_fermi_level_per_eV_per_atom": 0.69, "mean_states_per_eV_per_atom_in_ranges_from_the_fermi_level": {"−1.5 to 0 eV": 0.33, "−0.3 to 0 eV": 0.67, "0 to 0.3 eV": 0.72, "0 to 1.5 eV": 0.81}, "shares_at_the_fermi_level_percent": {"La 5d": 71, "La 4f": 8, "Se 4p": 3, "As 4p": 1, "Au 5d": 1, "the rest": 15}, "states_at_the_fermi_level_per_eV_per_atom_of_its_element": {"La 5d": 0.99, "La 4f": 0.11, "Au 5d": 0.046, "As 4s": 0.003, "As 4p": 0.08, "Se 4p": 0.082}}, "ground_state": {"method": "r²SCAN+rVV10", "program": "our DFT code", "energy_above_hull_meV_per_atom": 71, "magnetic_order": "none"}, "notes_on_the_results": {"notes": ["Part of La 5d lies far down, among the s bands, which pull its lower mark down to −7.3 eV, so that isn't given as a value.", "Within 1.5 eV of the Fermi level the density of states, per eV and atom and averaged over about 0.1 eV, is highest (1.54) at the upper end of that range. Unaveraged, it is under 0.002, as in a gap or a very light band, from about −1.68 to −0.88 eV."]}, "run_times": {"this_property": ["Our DFT code, r²SCAN+rVV10 single point with density of states (8 atoms, 200 k-points, 1,215-point k-mesh for the density of states): 30 s on 16 vCPUs (AMD EPYC)."]}}